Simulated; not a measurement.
{"formula": "Mg2Cu3Ge", "space_group": "R-3m", "property": "relaxed structure and formation energy", "method": {"name": "r²SCAN", "program": "dft", "known_error": "On alloys and other crystals with few anions or none in our tests, it missed measured formation enthalpies by 0.05 eV per atom and volumes by 1.5% on average. Its competing phases and elements may have used any of our builds. Put on one zero, their energies agreed within 0.13 meV per atom in nine of ten, but about one magnetic run in fifty ended in another state."}, "notes": ["A learned potential took the relaxation's first steps, and DFT finished it. No distortion of lower symmetry was looked for, except any that an order of spins or orbitals brings, so the crystal may be unstable against one.", "The hull is built from a list of measured and predicted phases of these elements, in the same method. Most of those were relaxed by a learned potential and then loosely by DFT, which in a few left the potential's cell as it was.", "In our tests the cohesive energies of 22 transition metals missed by 0.4 eV per atom on average, and a compound carries its elements' errors in proportion.", "The states at the Fermi level are averaged over about 0.1 eV.", "The formation energy is relative to hcp Mg, fcc Cu and diamond Ge."], "caution": "Some of these results are doubtful; see the notes after them.", "structure": {"cell": {"a": 5.013, "c": 12.019}, "sites": [["Mg", "6c", 0, 0, 0.376], ["Cu", "9d", 0.5, 0, 0.5], ["Ge", "3a", 0, 0, 0]], "relaxed_in": "r²SCAN", "before_relaxation": {"source": "a calculated one from the Alexandria database", "space_group": "R-3m", "cell": {"a": 5.106, "c": 11.988}, "sites": [["Mg", "6c", 0, 0, 0.3758], ["Cu", "9d", 0.5, 0, 0.5], ["Ge", "3a", 0, 0, 0]]}}, "values": {"formation_energy_eV_per_atom": -0.179, "energy_above_hull_meV_per_atom": 33, "cohesive_energy_eV_per_atom": 3.34, "band_gap_eV": 0.0, "states_at_fermi_level_per_eV_per_atom": 0.25, "unenhanced_sommerfeld_coefficient_mJ_per_K2_per_mol_of_atoms": 0.58, "density_g_per_cm3": 5.94, "volume_Å3_per_atom": 14.53, "magnetic_order": "none", "dimensions_of_bonding": 3, "is_polar": false, "nearest_neighbours_Å": {"Cu–Ge": 2.47, "Mg–Cu": 2.9}, "neighbours": {"Mg": "9 Cu (3 at 2.90 and 6 at 2.92 Å), 3 Ge at 2.94 Å and 4 Mg (1 at 2.98 and 3 at 3.07 Å)", "Cu": "2 Ge at 2.47 Å, 4 Cu at 2.51 Å and 6 Mg (2 at 2.90 and 4 at 2.92 Å)", "Ge": "6 Cu at 2.47 Å and 6 Mg at 2.94 Å [icosahedron]"}, "lowest_mixture_of_other_formulas": [{"formula": "Mg2Ge", "space_group": "Fm-3m", "share_of_atoms": 0.5, "formation_energy_eV_per_atom": -0.351, "structure_is_from": "the Materials Project"}, {"formula": "Cu", "share_of_atoms": 0.5}], "energy_above_that_mixture_meV_per_atom": -3}, "notes_on_the_results": {"notes": ["The crystal lies 33 meV per atom above another structure of this formula, one from the Materials Project in space group P6_3/mmc. That structure has a formation energy of −0.211 eV per atom and 14.5 Å³ per atom, and is listed with 12 atoms in its primitive cell. On its own mesh of k-points, that structure's gap is zero in r²SCAN.", "No lower state came from starting with parallel spins."]}, "run_times": {"relaxation_and_ground_state": ["The learned potential PET-MAD, first guess at the structure, which DFT may not use (6 atoms): 11 s on 4 vCPUs (AMD EPYC).", "r²SCAN single point, 5 runs (6 atoms): from 5 s (7×7×7 k-mesh, light settings) to 18 s (10×10×10 k-mesh) on 4 vCPUs (Intel Xeon), summing to 56 s.", "r²SCAN relaxation (6 atoms, 448 k-points, 5 steps): 14 s on 4 vCPUs (Intel Xeon).", "r²SCAN relaxation (6 atoms, 10×10×10 k-mesh, 5 steps): 8 s on 16 vCPUs (AMD EPYC).", "r²SCAN single point with band energies (6 atoms, 8×8×8 k-mesh, bands at 247 k-points): 21 s on 4 vCPUs (Intel Xeon).", "Together these used 8.9 vCPU-minutes."]}}